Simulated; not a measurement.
{"formula": "Ni4Mo4O17(O2)", "space_group": "P1", "property": "refractive index and optical absorption", "method": {"name": "r²SCAN+U by independent particles, moved to HSE06's gap, without excitons, local fields, phonons or spin–orbit coupling", "program": "dft", "known_error": "We have no test on magnets, and in our tests on 54 other crystals with direct gaps over 1.2 eV, it missed the refractive index measured below the gap by 3% on average."}, "notes": ["Local fields, which are strong in an O–O pair, would lower the index most along its bond, and can halve the birefringence.", "The onsets share the error of HSE06's gap. In our tests on 44 magnetic insulators of 3d metals, HSE06 missed the measured gap, mostly an edge of absorption, by 0.7 eV on average, and was usually too wide.", "The remaining notes are on the crystal's structure and ground state.", "In our tests on oxides, the gap in r²SCAN with a U missed measured ones by 0.5 eV on average, and was about as often too wide as too narrow.", "r²SCAN+U can choose the wrong magnetic order, or give one to a crystal that really has none."], "caution": "Some of these results are doubtful; see the notes after them.", "structure": {"cell": {"a": 6.813, "b": 6.866, "c": 9.24, "alpha": 76.84, "beta": 84.47, "gamma": 75.92}, "sites": [["Ni", "1a", 0, 0, 0], ["Ni", "1a", 0.0368, 0.1809, 0.2711], ["Ni", "1a", 0.3272, 0.4887, 0.6749], ["Ni", "1a", 0.3839, 0.667, 0.9422], ["Mo", "1a", 0.1929, 0.6354, 0.2873], ["Mo", "1a", 0.1983, 0.0296, 0.655], ["Mo", "1a", 0.4412, 0.1322, 0.0251], ["Mo", "1a", 0.9396, 0.5374, 0.9191], ["O", "1a", 0.0376, 0.4619, 0.296], ["O", "1a", 0.0313, 0.5244, 0.7381], ["O", "1a", 0.0538, 0.8998, 0.2223], ["O", "1a", 0.066, 0.7001, 0.9847], ["O", "1a", 0.1104, 0.0561, 0.4787], ["O", "1a", 0.2811, 0.6091, 0.4632], ["O", "1a", 0.3199, 0.9673, 0.9576], ["O", "1a", 0.3378, 0.1466, 0.2036], ["O", "1a", 0.3361, 0.7641, 0.7188], ["O", "1a", 0.3513, 0.2049, 0.6475], ["O", "1a", 0.3942, 0.3835, 0.9009], ["O", "1a", 0.4031, 0.5812, 0.1649], ["O", "1a", 0.6516, 0.4491, 0.6132], ["O", "1a", 0.6815, 0.6411, 0.9136], ["O", "1a", 0.7002, 0.03, 0.0348], ["O", "1a", 0.7064, 0.5857, 0.5243], ["O", "1a", 0.7717, 0.2132, 0.3097], ["O", "1a", 0.9898, 0.2836, 0.0397], ["O", "1a", 0.9869, 0.0832, 0.7767]], "relaxed_in": "r²SCAN+U (U = 2.4 eV on Ni and 2.7 eV on Mo)", "starting_structure": "a calculated one from the Alexandria database"}, "values": {"refractive_index_at_long_wavelengths": 1.93, "electronic_permittivity": 3.74, "refractive_index_at_589_nm": 2.02, "refractive_index_at_589_nm_by_polarisation": {"nearly perpendicular to the ac plane": 1.96, "at 11° from c": 1.99, "at 19° from a": 2.11}, "birefringence_at_long_wavelengths": 0.105, "birefringence_at_589_nm": 0.15, "abbe_number": null, "onset_of_direct_absorption_at_1_per_μm_eV": 2.2, "onset_above_band_gap_eV": 0.01, "onset_of_direct_absorption_at_10_per_μm_eV": 4.99, "direct_absorption_at_589_nm_per_μm": 0, "efficiency_of_an_ideal_solar_cell_0.5_μm_thick_by_direct_absorption_percent": 12.6}, "ground_state": {"method": "r²SCAN+U", "program": "dft", "energy_above_hull_meV_per_atom": 79, "magnetic_order": "antiferromagnetic"}, "notes_on_the_results": {"notes": ["Every transition is moved up by 1.37 eV, which makes the least direct gap 2.20 eV, as in HSE06. That is also its band gap, to within 0.02 eV.", "The transition across r²SCAN+U's least direct gap is forbidden or nearly so: its Kane energy 2|p|²/m is under 0.01 eV. No transition at that point up to 3.0 eV higher has a mean Kane energy of 1 eV.", "Some polarisation reaches 1 per μm at 2.20 eV, and at 2.65 eV all of them do, a spread of 0.45 eV. The first polarisation lies at 35° from a and the last at 46° from b, 80° apart. In between, the strongest absorption falls back to 0.46 per μm, at 2.38 eV.", "Up to 9 eV, the mean ε₂, smoothed, has peaks of 0.46 at 3.2 eV, 4.8 at 6.4 eV and 4.4 at 8.5 eV.", "The mean index rises by 0.0733 from 656 to 486 nm, for an Abbe number of 14.0, which doesn't count, since the crystal absorbs at or near those wavelengths.", "Sunlight (AM1.5G) offers 10.8 mA/cm² above the band gap of 2.19 eV, of which a film 500 nm thick on a mirror, with no reflection at its front, absorbs 7.3. With only the radiative loss of a perfect absorber with that gap, a film's efficiency would be 12.6%. That is as uncertain as the absorption near the edge.", "The shift exceeds the gap that it corrects, so the strength of the absorption near the edge is uncertain. Where that absorption is strong, the index is uncertain too, even at long wavelengths. In a magnet one shift for all transitions is crude, and those within an ion's own shell, which colour many such crystals, are missing.", "The remaining notes are on the crystal's structure and ground state.", "The crystal holds O₂ or O₃ units that are hardly reduced. They gain from oxygen's fitted energy without having reacted, so it looks more stable than it is."]}, "run_times": {"this_property": ["HSE06 single point with band energies (54 atoms, 8 k-points, bands at 4 k-points, spin-polarised): 3.0 min on 32 vCPUs (AMD EPYC).", "r²SCAN+U single point with independent-particle optics (54 atoms, 64 k-points, 249 empty bands, spin-polarised): 66 min on 32 vCPUs (AMD EPYC).", "r²SCAN+U single point with independent-particle optics (54 atoms, 64 k-points, 1 k-point for the optics, 150 empty bands, spin-polarised): 12 min on 16 vCPUs (AMD EPYC).", "Together these used 40 vCPU-hours."]}}